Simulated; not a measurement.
{"formula": "LaTiS3", "space_group": "Pnma", "property": "electric field gradients and quadrupole couplings", "method": {"name": "r²SCAN", "program": "dft", "known_error": "In our tests on 74 crystals, none a known magnet or with a U, 83 quadrupole couplings lay typically 10% from the measured ones, but small ones can be far off, and in four salts with nearly degenerate d orbitals Fe's Mössbauer splittings were mostly 1.6 to 3 times too large."}, "notes": ["The gradients are for atoms at rest. Vzz is the tensor's principal value of largest size. A coupling is the size of eQVzz/h, for the isotope's tabulated quadrupole moment Q (Stone, IAEA, INDC(NDS)-0833, 2021). A site's number counts its element's sites in the structure's order.", "The remaining notes are on the crystal's structure and ground state.", "r²SCAN can choose the wrong magnetic order, or give one to a crystal that really has none."], "caution": "Some of these results are doubtful; see the notes after them.", "structure": {"cell": {"a": 7.988, "b": 3.814, "c": 13.363}, "sites": [["La", "4c", 0.0811, 0.25, 0.1703], ["Ti", "4c", 0.3533, 0.25, 0.9495], ["S", "4c", 0.2014, 0.25, 0.789], ["S", "4c", 0.3347, 0.25, 0.5076], ["S", "4c", 0.4742, 0.25, 0.1131]], "relaxed_in": "r²SCAN", "starting_structure": "a calculated one from the Materials Project"}, "values": {"sites": {"La": {"Vzz_1e21_V_per_m2": 2.73, "asymmetry": 0.99, "isotope": "139La", "quadrupole_coupling_size_MHz": 13.6, "highest_NQR_line_MHz": 2.61}, "Ti": {"Vzz_1e21_V_per_m2": -4.83, "asymmetry": 0.27, "isotope": "49Ti", "quadrupole_coupling_size_MHz": 28.8, "highest_NQR_line_MHz": 6.14}, "S1": {"Vzz_1e21_V_per_m2": 2.45, "asymmetry": 0.14, "isotope": "33S", "quadrupole_coupling_size_MHz": 4.11, "highest_NQR_line_MHz": 2.06}, "S2": {"Vzz_1e21_V_per_m2": -3.91, "asymmetry": 0.39, "isotope": "33S", "quadrupole_coupling_size_MHz": 6.57, "highest_NQR_line_MHz": 3.37}, "S3": {"Vzz_1e21_V_per_m2": -1.29, "asymmetry": 0.48, "isotope": "33S", "quadrupole_coupling_size_MHz": 2.17, "highest_NQR_line_MHz": 1.13}}}, "ground_state": {"method": "r²SCAN", "program": "dft", "energy_above_hull_meV_per_atom": 15, "magnetic_order": "antiferromagnetic"}, "notes_on_the_results": {"notes": ["The gradients are those of the magnetic state, whose order, uneven filling of the orbitals or slight distortion can give a site a gradient or an asymmetry that the structure's symmetry forbids. Where it makes a site's atoms differ, the largest is given. Vzz runs from ±2.27 to 2.73 at La, from −4.83 to +4.66 at Ti, from +2.30 to +2.45 at S1, from −3.91 to −3.21 at S2 and from −1.29 to +0.96 at S3. An NQR line leaves out the hyperfine field of that order, which would split it.", "Where the asymmetry is near 1, Vzz's sign and axis say little.", "The remaining notes are on the crystal's structure and ground state.", "In its magnetic order, a distortion shifts atoms by up to 0.10 Å, which is averaged out in the structure that is given.", "Calculated moments can open a gap as narrow as this crystal's in one that is really a metal, as r²SCAN's do in TaSe₂, though a real gap may also be wider."]}, "run_times": {"this_property": ["r²SCAN single point with electric field gradients (80 atoms, 72 k-points, spin-polarised): 84 min on 16 vCPUs (AMD EPYC)."]}}